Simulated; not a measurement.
{"material": "amorphous SiO₂/largely crystalline HfO₂ with an oxide layer of 50% W and 50% Zr", "family": "dipole layers between amorphous silica and largely crystalline hafnia", "design": {"dopant": "W", "codopant": "Zr", "share": 50}, "added_cations_1e14_per_cm2": {"W": 3.63, "Zr": 3.63}, "method": "Learned potentials made this structure. NEP89 quenched the two films, and PET-MAD relaxed them, and then, with every mass set to 25 u, melted the middle of the stack at 5000 K, held it at 3200 K for 4.5 ps, cooled it to 1400 K in 9 ps and then to 100 K, and relaxed it. r²SCAN at 500 eV (PAW, Γ point, dipole correction) then relaxed it for up to 12 steps, towards 0.12 eV/Å. Atoms tagged 0 stayed where the potentials put them, and those tagged 2 moved as one body. The undoped stacks' and crystalline oxides' values were calculated beforehand in the DFT code, with the same PAW files. A threshold shift is the vacuum step of a blank, which is the same stack with a layer of HfO₂, less this stack's.", "check_against_measurements": "This method missed its check: for six elements, differences between mean shifts were 0.32 V off, where 0.25 was allowed and predicting no change gives 0.44. That supports a large change's direction, and not its size. The other quantities are unchecked. No measured shift was compared for W. No measured shift was compared for Zr.", "limits": "There is no silicon channel, gate metal or fixed charge, and the layer was put at the interface by hand. The potentials have no explicit long-range electrostatics. PET-MAD's energies favour large dipoles more than r²SCAN's do, so it probably exaggerates differences between layers. The slab's free faces can set its gap. The melt's height is fixed by an assumed volume for each oxide, which the added thickness mostly repeats.", "note": "This is one small glass. Its step scatters from glass to glass by 0.6 to 1.2 V, depending on the layer, so only the mean of many is a prediction. A state's shares are as the DFT code divides it among the atoms, and another division would give other shares.", "zero_of_the_shifts": "The blank only adds HfO₂ to HfO₂, which should shift nothing, yet its vacuum step lies 0.26 ± 0.05 V from that of the stack with no layer, for an unknown cause. So the zero of these shifts is unsure by about that much, and those from the blank were mostly more negative than the measured ones. This layer's mean shift is negative from the blank and positive from the stack with no layer, so the calculation doesn't show which way it moves a threshold.", "threshold_shift_of_all_cells_V": {"mean": -0.053, "standard_error": 0.065, "cells": 128, "mean_from_the_stack_with_no_layer": 0.211}, "r2SCAN": {"vacuum_step_hafnia_less_silica_eV": -1.396, "slab_gap_eV": 3.11, "highest_filled_state_shares": {"Si": 0.0, "O": 0.94, "Hf": 0.06, "W": 0.0, "Zr": 0.0}, "lowest_empty_state_shares": {"Si": 0.0, "O": 0.38, "Hf": 0.07, "W": 0.55, "Zr": 0.01}, "threshold_shift_V": 0.775, "largest_force_left_eV_per_angstrom": 0.112, "dopants": {"W": {"effective_coordination_number": 4.66, "oxygen_bond_angstrom": 1.835, "share_of_its_oxygens_on_Si": 0.15, "share_of_its_oxygens_on_Hf": 0.6}, "Zr": {"effective_coordination_number": 5.08, "oxygen_bond_angstrom": 2.054, "share_of_its_oxygens_on_Si": 0.35, "share_of_its_oxygens_on_Hf": 0.4}}, "Si_O_Si_bridges": 42, "oxygens_on_one_Si": 12, "O_O_bonds": 0}, "structure_from_the_learned_potentials": {"cell_angstrom": [10.5, 10.5, 30.0], "elements": "Si O O Si Si O O O O Si O O O Si O Si O Si O O O O Si O Si Si Si Si O O Si O O O Si Si Si Si O O O O Si O O O Si O O O O O O O O Si O O O O O O O O O Si O Si O Si O Si O O O Hf O O Hf O Hf Hf Hf O O Hf Hf O Hf O O O Hf O Hf O O O O O Hf Hf O O Hf O Hf O O O O O O Hf Hf O O Hf O O O O O Hf O Hf O O O Hf O Hf O O O Hf Hf O O Hf O O O O W Zr Zr Zr O O O O O O O O O O W O O O Zr O W O O W O O O O", "tags": "0111101011101010110111000111001100110100100001010011111111011110001000012122112121212112222112111121222122111121111221221211222222122112121121211111111111111111111111111111", "positions_angstrom": [[6.169, 8.598, 8.43], [1.234, 0.973, 13.593], [10.069, 3.293, 9.285], [8.356, 0.947, 11.658], [8.227, 3.827, 12.718], [3.147, 6.063, 6.671], [2.632, 5.043, 11.211], [7.966, 6.501, 5.928], [5.559, 8.084, 9.856], [10.091, 9.041, 11.599], [0.712, 6.378, 15.996], [3.481, 0.656, 8.091], [6.671, 4.199, 13.018], [1.668, 5.991, 7.361], [6.824, 0.47, 11.616], [1.436, 3.488, 6.062], [1.035, 9.765, 11.504], [1.601, 2.159, 12.559], [7.749, 8.847, 8.622], [2.861, 4.546, 15.564], [4.909, 1.181, 10.101], [2.092, 7.487, 11.3], [9.06, 3.06, 6.408], [9.16, 4.525, 7.052], [2.323, 1.757, 8.278], [10.161, 4.001, 10.707], [5.324, 4.602, 12.21], [1.746, 6.179, 10.427], [2.502, 4.258, 5.049], [5.231, 5.897, 5.271], [8.703, 7.772, 9.351], [0.419, 2.912, 11.696], [0.892, 1.212, 8.8], [1.892, 6.64, 8.841], [6.34, 7.099, 10.932], [1.478, 4.961, 16.3], [6.396, 6.218, 6.415], [2.299, 8.917, 12.032], [6.425, 4.864, 7.352], [9.197, 1.808, 7.441], [8.631, 4.213, 11.2], [5.918, 7.503, 7.271], [6.14, 3.351, 6.775], [2.119, 2.193, 6.726], [5.834, 2.175, 7.845], [3.007, 2.843, 9.313], [3.899, 4.96, 5.698], [3.734, 9.489, 11.644], [10.445, 3.09, 5.467], [4.702, 3.563, 6.026], [1.451, 5.829, 13.477], [2.737, 1.569, 11.551], [0.269, 5.501, 10.574], [9.194, 4.733, 13.654], [5.65, 5.673, 11.045], [3.832, 2.296, 10.623], [4.75, 3.304, 11.452], [8.935, 1.117, 10.12], [7.493, 2.953, 5.893], [4.206, 5.203, 13.222], [7.857, 6.937, 10.444], [9.849, 8.618, 10.062], [2.338, 3.372, 13.311], [9.209, 6.753, 8.259], [0.376, 6.528, 6.44], [5.028, 0.92, 8.509], [9.145, 10.168, 12.265], [9.854, 1.72, 8.923], [5.696, 10.062, 8.009], [9.309, 6.097, 6.81], [1.32, 4.409, 7.422], [2.633, 4.903, 12.883], [7.37, 10.211, 23.133], [0.431, 0.502, 19.229], [2.116, 2.475, 24.899], [5.62, 3.847, 23.424], [6.985, 1.017, 18.983], [5.439, 9.922, 14.27], [3.872, 6.43, 24.526], [2.132, 8.812, 21.327], [2.12, 3.845, 23.426], [5.537, 9.691, 12.283], [9.119, 9.097, 23.426], [7.275, 8.952, 19.332], [5.622, 5.285, 24.95], [7.391, 2.344, 20.863], [2.165, 10.023, 19.734], [7.368, 7.685, 22.942], [0.372, 6.432, 24.526], [0.367, 7.684, 22.942], [9.119, 7.726, 24.9], [5.563, 8.831, 21.314], [0.231, 8.109, 17.212], [5.621, 0.035, 24.949], [3.843, 2.119, 20.844], [2.062, 1.069, 21.141], [8.985, 6.374, 20.855], [9.152, 3.426, 21.362], [2.117, 7.725, 24.901], [0.146, 0.78, 15.829], [2.119, 9.096, 23.428], [7.371, 6.432, 24.526], [3.864, 7.684, 22.943], [8.946, 1.027, 20.815], [0.37, 1.182, 24.524], [0.37, 10.21, 23.136], [0.222, 2.091, 20.844], [5.534, 3.575, 17.467], [3.866, 8.721, 19.355], [8.234, 6.752, 15.338], [0.366, 2.434, 22.94], [0.93, 8.31, 19.065], [2.411, 1.784, 17.292], [0.242, 7.311, 20.822], [7.493, 7.6, 20.853], [9.12, 0.035, 24.95], [3.863, 2.434, 22.94], [5.497, 4.724, 19.393], [0.371, 4.961, 23.137], [2.12, 0.034, 24.95], [2.168, 3.674, 21.292], [5.617, 2.477, 24.895], [2.107, 6.258, 21.151], [3.926, 7.398, 20.827], [2.122, 5.284, 24.951], [3.87, 1.183, 24.524], [9.117, 2.477, 24.895], [3.87, 4.96, 23.136], [5.617, 7.726, 24.898], [9.12, 3.848, 23.424], [2.198, 4.837, 17.791], [7.37, 1.183, 24.523], [3.869, 10.21, 23.136], [9.343, 9.376, 17.469], [0.405, 3.761, 16.269], [5.619, 9.098, 23.425], [5.505, 10.074, 19.616], [7.365, 2.436, 22.939], [5.519, 3.642, 21.192], [8.832, 10.347, 19.12], [9.121, 5.285, 24.95], [9.271, 8.886, 21.109], [7.371, 4.962, 23.134], [0.856, 3.181, 19.26], [7.987, 5.982, 16.917], [10.141, 6.465, 14.0], [3.601, 3.281, 16.984], [0.488, 2.12, 17.4], [5.627, 1.066, 21.074], [1.83, 9.36, 16.389], [10.28, 8.703, 14.944], [9.256, 6.711, 17.91], [5.282, 10.093, 17.262], [7.316, 3.696, 19.325], [9.943, 7.712, 12.512], [9.094, 1.684, 17.984], [3.699, 5.846, 19.456], [5.848, 6.378, 20.568], [2.043, 4.835, 19.77], [6.45, 6.116, 17.813], [3.799, 0.71, 19.358], [3.715, 3.448, 19.243], [7.373, 2.601, 17.583], [0.514, 5.675, 19.469], [5.503, 0.456, 15.753], [7.048, 1.31, 15.907], [8.243, 4.234, 16.644], [1.016, 10.001, 14.898], [4.352, 1.771, 15.559], [2.154, 8.98, 13.665], [8.415, 2.19, 12.72], [6.298, 7.917, 12.322]]}, "structure_after_r2SCAN": {"cell_angstrom": [10.5, 10.5, 30.0], "elements": "Si O O Si Si O O O O Si O O O Si O Si O Si O O O O Si O Si Si Si Si O O Si O O O Si Si Si Si O O O O Si O O O Si O O O O O O O O Si O O O O O O O O O Si O Si O Si O Si O O O Hf O O Hf O Hf Hf Hf O O Hf Hf O Hf O O O Hf O Hf O O O O O Hf Hf O O Hf O Hf O O O O O O Hf Hf O O Hf O O O O O Hf O Hf O O O Hf O Hf O O O Hf Hf O O Hf O O O O W Zr Zr Zr O O O O O O O O O O W O O O Zr O W O O W O O O O", "tags": "0111101011101010110111000111001100110100100001010011111111011110001000012122112121212112222112111121222122111121111221221211222222122112121121211111111111111111111111111111", "positions_angstrom": [[6.169, 8.598, 8.43], [1.158, 1.066, 13.515], [10.067, 3.301, 9.287], [8.367, 0.993, 11.662], [8.26, 3.9, 12.717], [3.147, 6.063, 6.671], [2.634, 5.097, 11.247], [7.966, 6.501, 5.928], [5.553, 8.084, 9.845], [10.132, 9.099, 11.603], [0.808, 6.713, 16.024], [3.481, 0.656, 8.091], [6.692, 4.23, 13.015], [1.668, 5.991, 7.361], [6.834, 0.501, 11.648], [1.436, 3.488, 6.062], [1.079, 9.811, 11.46], [1.612, 2.271, 12.55], [7.749, 8.847, 8.622], [2.983, 4.849, 15.602], [4.916, 1.211, 10.095], [2.148, 7.549, 11.306], [9.06, 3.06, 6.408], [9.16, 4.525, 7.052], [2.323, 1.757, 8.278], [10.168, 4.064, 10.682], [5.347, 4.642, 12.209], [1.766, 6.234, 10.443], [2.502, 4.258, 5.049], [5.231, 5.897, 5.271], [8.715, 7.784, 9.356], [0.445, 3.021, 11.69], [0.892, 1.212, 8.8], [1.892, 6.64, 8.841], [6.346, 7.168, 10.955], [1.636, 5.337, 16.362], [6.396, 6.218, 6.415], [2.328, 8.984, 12.059], [6.425, 4.864, 7.352], [9.197, 1.808, 7.441], [8.65, 4.292, 11.199], [5.918, 7.503, 7.271], [6.14, 3.351, 6.775], [2.119, 2.193, 6.726], [5.834, 2.175, 7.845], [3.008, 2.856, 9.3], [3.899, 4.96, 5.698], [3.794, 9.553, 11.761], [10.445, 3.09, 5.467], [4.702, 3.563, 6.026], [1.479, 5.905, 13.518], [2.762, 1.658, 11.577], [0.281, 5.564, 10.562], [9.197, 4.83, 13.674], [5.669, 5.736, 11.073], [3.853, 2.338, 10.612], [4.774, 3.36, 11.424], [8.926, 1.135, 10.116], [7.493, 2.953, 5.893], [4.238, 5.246, 13.227], [7.867, 6.991, 10.478], [9.862, 8.624, 10.081], [2.343, 3.446, 13.371], [9.209, 6.753, 8.259], [0.376, 6.528, 6.44], [5.028, 0.92, 8.509], [9.173, 10.223, 12.257], [9.854, 1.72, 8.923], [5.696, 10.062, 8.009], [9.309, 6.097, 6.81], [1.32, 4.409, 7.422], [2.655, 4.97, 12.921], [7.551, 10.783, 23.235], [0.618, 1.054, 19.339], [2.298, 3.048, 25.0], [5.802, 4.419, 23.525], [7.162, 1.505, 19.113], [5.57, 10.213, 14.406], [4.053, 7.003, 24.628], [2.305, 9.362, 21.427], [2.301, 4.418, 23.527], [5.578, 9.774, 12.45], [9.301, 9.669, 23.528], [7.45, 9.449, 19.441], [5.804, 5.858, 25.051], [7.577, 2.88, 20.968], [2.353, 10.582, 19.84], [7.55, 8.257, 23.043], [0.553, 7.004, 24.628], [0.548, 8.256, 23.043], [9.301, 8.299, 25.001], [5.747, 9.353, 21.423], [0.402, 8.474, 17.346], [5.803, 0.608, 25.05], [4.043, 2.66, 20.961], [2.245, 1.624, 21.244], [9.205, 6.929, 20.958], [9.331, 3.986, 21.454], [2.298, 8.298, 25.003], [0.459, 1.118, 15.912], [2.3, 9.668, 23.529], [7.553, 7.004, 24.627], [4.046, 8.256, 23.044], [9.142, 1.588, 20.898], [0.552, 1.755, 24.625], [0.551, 10.782, 23.237], [0.413, 2.665, 20.937], [5.694, 3.976, 17.518], [4.045, 9.243, 19.474], [8.293, 7.012, 15.313], [0.548, 3.006, 23.041], [1.141, 8.851, 19.166], [2.599, 2.18, 17.474], [0.454, 7.876, 20.919], [7.675, 8.114, 20.96], [9.301, 0.607, 25.051], [4.045, 3.006, 23.042], [5.663, 5.234, 19.465], [0.553, 5.533, 23.238], [2.302, 0.607, 25.052], [2.331, 4.238, 21.377], [5.799, 3.049, 24.996], [2.267, 6.781, 21.245], [4.096, 7.922, 20.926], [2.304, 5.856, 25.052], [4.052, 1.755, 24.626], [9.299, 3.049, 24.997], [4.052, 5.532, 23.238], [5.799, 8.299, 24.999], [9.302, 4.42, 23.525], [2.426, 5.332, 17.831], [7.552, 1.756, 24.624], [4.051, 10.782, 23.238], [9.606, 9.822, 17.648], [0.572, 4.131, 16.405], [5.801, 9.67, 23.527], [5.692, 10.594, 19.744], [7.547, 3.008, 23.04], [5.696, 4.196, 21.296], [9.025, 10.817, 19.266], [9.303, 5.858, 25.051], [9.457, 9.452, 21.171], [7.552, 5.535, 23.235], [1.04, 3.728, 19.336], [8.08, 6.374, 16.955], [10.18, 6.547, 14.057], [3.76, 3.68, 17.085], [0.655, 2.449, 17.465], [5.824, 1.605, 21.211], [1.975, 9.557, 16.379], [10.254, 9.067, 15.075], [9.328, 7.168, 17.927], [5.46, 10.536, 17.415], [7.458, 4.171, 19.392], [10.021, 7.813, 12.588], [9.251, 2.099, 18.025], [3.86, 6.368, 19.549], [6.038, 6.902, 20.617], [2.2, 5.364, 19.82], [6.529, 6.533, 17.829], [4.01, 1.24, 19.5], [3.907, 3.961, 19.335], [7.513, 3.006, 17.675], [0.734, 6.286, 19.448], [5.644, 0.818, 15.858], [7.17, 1.716, 15.991], [8.434, 4.638, 16.786], [1.091, 10.217, 14.926], [4.472, 2.111, 15.67], [2.117, 9.082, 13.687], [8.446, 2.257, 12.698], [6.309, 7.997, 12.345]]}, "run_times": ["melt and quench of 2 cells with the learned potential PET-MAD, 64 runs (172 atoms): 2,809 to 6,011 s each on 4 vCPUs (AMD EPYC, Intel Xeon).", "r²SCAN relaxation, 128 runs (172 atoms): 131 to 934 s each on 16 vCPUs (AMD EPYC, Intel Xeon).", "HSE06 single point, 4 runs (172 atoms): 763 to 1,164 s each on 16 vCPUs (Intel Xeon)."]}